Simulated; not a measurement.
{"formula": "Ba2Fe4AsP3", "space_group": "Amm2", "property": "magnetocrystalline anisotropy and orbital moments", "method": {"name": "r²SCAN with spin–orbit coupling, in the projected form, by second variation, summed by tetrahedra, without the spins' canting", "program": "dft", "known_error": "On 20 ferromagnetic metals in our tests, given their measured structures and orders, it had the measured easy direction for 16 and the anisotropy constant within a factor of two for 10, but another order can reverse its sign. r²SCAN has no unique form for spins that can tilt. On 60 random magnets with small cells, in the DFT code but with smearing, older PAW data and coarser k-meshes, the spin–orbit part in its multicollinear form, which we trust less, differed from the projected form's by a median of 21%, and had the other sign for 6."}, "notes": ["The anisotropy is for 0 K, and includes the dipolar energy. We haven't tested the orbital moments against measurements.", "The remaining notes are on the crystal's structure and ground state.", "r²SCAN puts the magnetic metals Cr, Fe and Co too low in energy beside many of their compounds, so one that has been made can seem unstable, most of all where that element is among its competing phases.", "In square sheets of Fe in tetrahedra, r²SCAN gives moments that are too large, and often a gap. Real crystals with such sheets are mostly metals, with smaller moments or, as in FeSe and LiFeAs, no magnetic order.", "r²SCAN can give a metal moments that are too large, or that the real one lacks, and can choose the wrong order."], "values": {"anisotropy_constant_MJ_per_m3": 0.033, "anisotropy_energy_meV_per_magnetic_atom": 0.01, "easy_axis": "c", "hard_axis": "b", "direction_is_clear_of_the_k_point_error": true, "orbital_moments_μB": {"spins along c": {"Fe": 0.056}, "spins along a": {"Fe": 0.057}}}, "structure": {"cell": {"a": 5.465, "b": 5.673, "c": 12.824}, "sites": [["Ba", "2a", 0, 0, -0.0005], ["Ba", "2b", 0.5, 0, 0.5], ["Fe", "8f", 0.2543, 0.2468, 0.2539], ["As", "2a", 0, 0, 0.647], ["P", "2a", 0, 0, 0.3487], ["P", "2b", 0.5, 0, 0.1552], ["P", "2b", 0.5, 0, 0.8503]], "relaxed_in": "r²SCAN", "starting_structure": "a calculated one from the Materials Project"}, "ground_state": {"method": "r²SCAN", "program": "dft", "energy_above_hull_meV_per_atom": 5, "magnetic_order": "antiferromagnetic"}, "notes_on_the_results": {"notes": ["In the calculated order, spins are parallel out to 2.78 Å, and opposed in all of the Fe–Fe pairs at 2.80 Å and in all at 2.87 Å. The real crystal's pattern can be another.", "Spin–orbit coupling is added to the collinear state by second variation. In r²SCAN the spin moments within atomic spheres are Fe ±2.67 μB.", "The easiest direction is c. Spins along a cost 0.0104 meV per magnetic atom more, and along b, the hardest, 0.0418. The barrier between the first two is K = 0.0334 MJ/m³, to within about 0.0029 from the k-points and how they are summed.", "In meV per magnetic atom, the energy along a less that along c is made of +0.050 from spin–orbit coupling in second variation with smearing, −0.002 from removing the smearing and −0.038 from the dipolar fields between the atoms (without a sample's shape). Half the change in each element's spin–orbit energy is Ba −0.017, Fe +0.096, As −0.019, P −0.008. That splits what two elements cause together equally between them, and would add up to the first part if second order were exact.", "Orbital moments are means over a site's atoms, projected on orthogonalised (Löwdin) atomic orbitals, in second variation, and positive where parallel to the atom's spin.", "The dipolar part is summed over the spin density of the run without spin–orbit coupling. It leaves out each atom's field on itself, taking an atom to be all the points that lie nearest to it. With touching spheres as the atoms, it would be −0.036 meV per magnetic atom, in place of −0.038.", "In its projected form, r²SCAN sees the spin density only along the direction that is being tested, so a tilt of the spins away from that direction has no exchange field. Symmetry lets the spins cant when they lie along some of these directions. The projected form leaves out the energy of that canting, which can exceed the whole anisotropy, and reverse its sign.", "The finest k-mesh has 2,048 points. The directions' energies are summed on it by tetrahedra, which have no smearing but converge more slowly with the k-mesh. The density, the spin and orbital moments and the elements' shares have a Gaussian smearing of 0.1 eV. The PAW data and the cutoff, of 561 eV, are the defaults of the DFT code."]}, "run_times": {"this_property": ["r²SCAN single point (10 atoms, 256 k-points, spin-polarised): 42 s on 8 vCPUs (Intel Xeon).", "NumPy and SciPy, dipolar sum over the spin density: 5 s on 8 vCPUs (Intel Xeon).", "r²SCAN single point with force-theorem magnetic anisotropy, continued from the converged state, 2 runs (10 atoms, 256 k-points, spin-polarised): 1.8 min and 6.7 min (2,048-point k-mesh for the non-self-consistent bands) on 8 vCPUs (Intel Xeon).", "Together these used 74 vCPU-minutes."]}}